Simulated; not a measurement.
{"molecule": "c-C4F8", "what": "The cross section and rate for the ionisation of octafluorocyclobutane by electrons, with its polarisability, in the gas", "formula": "C4F8", "smiles": "FC1(F)C(F)(F)C(F)(F)C1(F)F", "about": "Each species is calculated as one molecule in vacuum, in its lowest form found. Molecules are chosen to fill series, and some have never been made.", "series": ["The ions of (CF2)ₙ, from the carbene to the rings, in the gas", "The ions of fluorocyclobutanes, in the gas"], "method": {"structure": "The lowest form found of the neutral, a singlet, from starts that the learned potential OrbMol-v2 proposed. It was relaxed in ωB97X-D3(BJ), in PySCF.", "cross_section": "The binary-encounter-Bethe (BEB) model of Kim and Rudd (Phys. Rev. A 50, 3954), a formula with no fitted constant, on the binding and kinetic energies of Hartree–Fock orbitals from PySCF 2.15.1. Those are in def2-TZVP. The level with the largest share (99%) of the orbital that ωB97X-D3(BJ)'s ion lacks is moved to ωB97M-V's vertical ionisation energy, as is any that lies above that, and the others keep Hartree–Fock's energies, which are often too deep. The rates depend strongly on those levels, so they're rougher than the peak. It's the total over all the ions that a collision gives, but leaves out excitation followed by autoionisation. Orbitals of like energies are listed together.", "on_G₀W₀'s_levels": "The same sum, on ωB97X-D3(BJ)'s orbitals in that basis, with their binding energies from PySCF's G₀W₀ (density-fitted, by analytic continuation), and with no level moved. Each estimates a band of the photoelectron spectrum, without spin–orbit coupling, though beyond about 20 eV a real band often breaks up into satellites. Levels that DFT puts deeper than 40 eV only keep DFT's energies, and are marked so. A level's make-up is Löwdin's, in the free atoms' orbitals.", "dipole_and_polarisability": "ωB97M-V without its VV10 term, in PySCF, with all electrons in x2c-TZVPPall and diffuse functions. The polarisability is the electronic part alone, from the dipole in small static fields."}, "checks_against_measurements": ["On 13 measured peak cross sections of main-group molecules (etchants, CO2 and halides of Si, Ga, Ge and Sn), BEB on Hartree–Fock's levels is off by a mean of 1.54 Å² (20.6%), and it misses the limits that were set beforehand (20% in values, 50% in their differences, and 85% of those with the right sign). Its mean signed error is -9.8%, and its largest is 3.71 Å². Its differences between related molecules are 38% off, and 10 of the 11 that are clearly not zero have the right sign. On those 13, BEB on G₀W₀'s levels is off by 22.7%, and misses the limits too. On 7 more (alcohols, oxides of nitrogen and C2H2), which are too few to judge, the two are off by 12.5% and 20.6%, or 16.1% and 19.5% with a rough value for SiMe4.", "The rates, and the cross sections away from the peak, aren't checked.", "On 240 measured photoelectron bands up to 20 eV, of 50 small closed-shell molecules with no metal (matched in order), G₀W₀ is off by a mean of 0.24 eV (1.6%) and at most 1.0 eV, which passes the limit of 3% that was set beforehand. On 58 measured first bands of closed shells, many with heavy atoms, G₀W₀ is off by a mean of 0.15 eV (1.3%) and at most 0.5 eV, which passes the limit of 3% that was set beforehand. Radicals' aren't checked.", "On 16 measured polarisabilities (of hydrides, halides, three metallocenes and OsO4), ωB97M-V is off by a mean of 0.31 Å³ (3.6%), which passes the limit of 6% that was set beforehand, as do its trends. Its mean signed error is -2.2%, and its largest is 0.93 Å³. Its differences between related molecules are 11% off, and 23 of the 23 that are clearly not zero have the right sign."], "doubts": ["Some of these results are doubtful; see the notes after them."], "vertical_ionisation_energy_eV": {"ωB97M-V": 12.0, "PBE0-D3(BJ)": 11.74, "r²SCAN-D4": 11.2, "B2GP-PLYP-D3(BJ)": 12.05}, "Hartree–Fock_orbitals_[binding_eV,kinetic_eV,electrons]": [[13.9, 69.6, 2, "moved to the ionisation energy"], [16.0, 77.4, 4], [18.7, 94.1, 6], [19.2, 91.0, 4], [19.6, 86.0, 6], [20.3, 84.9, 10], [21.6, 82.2, 2], [22.3, 78.4, 4], [22.9, 69.8, 4], [23.5, 73.4, 2], [23.8, 56.2, 2], [24.1, 70.4, 2], [24.9, 81.4, 2], [27.4, 70.3, 4], [33.1, 53.1, 2], [45.3, 105.2, 8], [47.0, 95.1, 8], [312.4, 436.3, 8], [717.6, 1013.4, 16]], "BEB_cross_section_Å²": {"12 eV": 0.000106, "15 eV": 0.159, "20 eV": 0.705, "30 eV": 3.96, "50 eV": 8.57, "70 eV": 10.8, "100 eV": 12.1, "200 eV": 11.6, "500 eV": 7.89, "1000 eV": 5.09}, "its_peak": {"eV": 126, "Å²": 12.3}, "BEB_rate_coefficient_for_Maxwellian_electrons_m³_per_s": {"kT = 2 eV": {"value": 2.5e-17, "with_the_methods'_highest_and_lowest_ionisation_energies": [2.5e-17, 3.8e-17]}, "kT = 3 eV": {"value": 3.5e-16, "with_the_methods'_highest_and_lowest_ionisation_energies": [3.4e-16, 4.3e-16]}, "kT = 5 eV": {"value": 4.1e-15, "with_the_methods'_highest_and_lowest_ionisation_energies": [4.1e-15, 4.6e-15]}, "kT = 10 eV": {"value": 3.9e-14, "with_the_methods'_highest_and_lowest_ionisation_energies": [3.9e-14, 4.1e-14]}}, "on_G₀W₀'s_levels": {"G₀W₀_levels_[binding_eV,kinetic_eV,electrons,make-up]": [[12.4, 76.1, 2, "56% F 2p, 37% C 2p"], [14.3, 82.7, 4, "64% F 2p, 23% C 2p"], [16.1, 96.1, 6, "100% F 2p"], [16.5, 94.4, 2, "100% F 2p"], [17.0, 87.5, 8, "98% F 2p"], [17.7, 84.7, 10, "95% F 2p"], [19.6, 84.9, 2, "82% F 2p"], [20.3, 74.1, 8, "71% F 2p, 22% C 2p"], [21.2, 50.7, 2, "53% C 2p, 43% F 2p"], [21.3, 74.9, 2, "69% F 2p"], [21.8, 72.2, 2, "66% F 2p, 22% C 2p"], [22.4, 84.8, 2, "70% F 2p"], [24.3, 73.3, 4, "40% F 2p, 24% C 2s"], [28.9, 54.6, 2, "42% C 2p, 33% C 2s"], [39.0, 105.6, 8, "82% F 2s"], [40.0, 88.0, 2, "68% F 2s, 26% C 2s", "DFT's"], [40.6, 95.8, 6, "72% F 2s"], [285.7, 435.7, 8, "99% C 1s", "DFT's"], [675.6, 1012.8, 16, "100% F 1s", "DFT's"]], "BEB_cross_section_Å²": {"15 eV": 0.16, "20 eV": 1.47, "30 eV": 5.78, "50 eV": 11.1, "70 eV": 13.5, "100 eV": 14.7, "200 eV": 13.7, "500 eV": 9.18, "1000 eV": 5.88}, "its_peak": {"eV": 118, "Å²": 14.8}, "BEB_rate_coefficient_for_Maxwellian_electrons_m³_per_s": {"kT = 2 eV": 3.4e-17, "kT = 3 eV": 5.4e-16, "kT = 5 eV": 6.4e-15, "kT = 10 eV": 5.5e-14}, "agreement": "Its first level, at 12.45 eV, is 4% above ωB97M-V's vertical ionisation energy. Its peak is 20% above that on Hartree–Fock's levels, and its rate at kT = 3 eV is 56% above theirs."}, "in_ωB97M-V": {"dipole_moment_D": 0.0, "mean_polarisability_Å³": 7.91}, "atoms_in_ωB97X-D3(BJ)_Å": "F 0.000 0.000 0.000; C 1.080 -0.333 0.704; F 0.961 0.100 1.966; C 2.460 0.064 0.074; F 2.357 0.337 -1.233; F 3.125 1.037 0.695; C 2.977 -1.394 0.332; F 3.758 -1.463 1.417; F 3.568 -1.996 -0.699; C 1.505 -1.842 0.639; F 0.945 -2.475 -0.400; F 1.330 -2.547 1.755", "notes_on_the_results": {"doubts": ["ωB97M-V probably spreads the hole over the fluorines too widely. For 112 smaller fluorides where r²SCAN is similarly low, its vertical ionisation energy was a median 0.31 eV (2%) below CCSD(T)'s, and mostly 0.1 to 0.5 eV."]}, "run_times": ["ωB97X-D3(BJ) relaxations of a neutral species, with its vibrations, and its single points in four functionals and with spin–orbit coupling, and its ions at that structure, its Hartree–Fock orbitals and its dipole in small fields, in PySCF (12 atoms): 1,410 s on 8 vCPUs (AMD EPYC).", "ωB97X-D3(BJ) single points of a neutral and its cation, with the neutral's Hartree–Fock orbitals and G0W0 levels, in PySCF (12 atoms): 129 s on 8 vCPUs (Intel Xeon)."]}